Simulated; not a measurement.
{"formula": "Ti2PdC", "space_group": "P6_3/mmc", "property": "plasma frequency and Fermi velocity", "method": {"name": "r²SCAN", "program": "The DFT code and BoltzTraP2 26.3.1", "known_error": "In our tests on 28 metals, its plasma frequencies missed the measured ones by 13% in the median and were mostly too high, most of all in the magnets Fe and FeSn, at 1.7 and 2.6 times the measured."}, "notes": ["BoltzTraP2 interpolated the bands from 364 irreducible k-points. The sums over the Fermi surface are at 300 K, without spin–orbit coupling. The plasma frequency is Drude's, unscreened. All electrons are taken to have one mean free path λ, which isn't calculated. Correlations that make electrons heavier are left out."], "values": {"plasma_frequency_eV": 3.81, "rms_fermi_velocity_1e5_m_per_s": 2.88, "resistivity_times_mean_free_path_1e-16_ohm_m2": 10.8, "lowest_plasma_frequency_eV": 3.62, "highest_plasma_frequency_eV": 3.91, "resistivity_times_mean_free_path_along_best_axis_1e-16_ohm_m2": 10.1, "resistivity_times_mean_free_path_along_worst_axis_1e-16_ohm_m2": 12.3}, "structure": {"cell": {"a": 3.018, "c": 13.258}, "sites": [["Ti", "4f", "1/3", "2/3", 0.5901], ["Pd", "2c", "1/3", "2/3", 0.25], ["C", "2a", 0, 0, 0]], "relaxed_in": "r²SCAN", "starting_structure": "a calculated one, made by putting other elements into a structure from the Materials Project or the Crystallography Open Database and relaxing it with the learned potential PET-OMat"}, "ground_state": {"method": "r²SCAN", "program": "dft", "energy_above_hull_meV_per_atom": 46, "magnetic_order": "none"}, "notes_on_the_results": {"notes": ["The plasma frequency is 3.91 eV in the ab plane and 3.62 along c, with a root mean square of 3.81. On their own k-mesh, these sums have 0.88 states per eV and atom at the Fermi level.", "The resistivity times λ is 10.1 × 10⁻¹⁶ Ω m² in the ab plane and 12.3 along c, with a harmonic mean of 10.8."]}, "run_times": {"this_property": ["r²SCAN single point with band energies, 2 runs (8 atoms, 507 k-points): 13 s (bands at 81 k-points) and 17 s (bands at 156 k-points) on 4 vCPUs (AMD EPYC).", "r²SCAN single point with band energies, 3 runs (8 atoms, 507 k-points): from 8 s (bands at 364 k-points) to 9 s (bands at 320 k-points) on 16 vCPUs (AMD EPYC), summing to 25 s.", "BoltzTraP2, band interpolation and Boltzmann transport, 3 runs (8 atoms, 6 bands): from 5 s (81 irreducible k-points) to 6 s (364 irreducible k-points) on 4 vCPUs (AMD EPYC), summing to 16 s.", "Together these used 9.7 vCPU-minutes."]}}